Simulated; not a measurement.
{"formula": "Zr3PtCu2Al3", "space_group": "P-62m", "property": "relaxed structure and formation energy", "method": {"name": "r²SCAN", "program": "dft", "known_error": "On alloys and other crystals with few anions or none in our tests, it missed measured formation enthalpies by 0.05 eV per atom and volumes by 1.5% on average. Its competing phases and elements may have used one too. Put on one zero, their energies agreed within 0.13 meV per atom in nine of ten, but about one magnetic run in fifty ended in another state."}, "notes": ["A learned potential took the relaxation's first steps, and DFT finished it. No distortion of lower symmetry was looked for, except any that an order of spins or orbitals brings, so the crystal may be unstable against one.", "The values with spin–orbit coupling rest on a further run, with no atom moved. All the others leave it out.", "The hull is built from a list of measured and predicted phases of these elements, in the same method. Most of those were relaxed by a learned potential and then loosely by DFT, which in a few left the potential's cell as it was.", "In our tests the cohesive energies of 22 transition metals missed by 0.4 eV per atom on average, and a compound carries its elements' errors in proportion.", "The states at the Fermi level are averaged over about 0.1 eV.", "The formation energy is relative to ω-Zr (lower in r²SCAN than its usual form), fcc Pt, fcc Cu and fcc Al.", "Our list of phases has no other structure of this formula, so none was compared."], "values": {"formation_energy_eV_per_atom": -0.713, "energy_above_hull_meV_per_atom": 0, "cohesive_energy_eV_per_atom": 5.3, "band_gap_eV": 0.0, "states_at_fermi_level_per_eV_per_atom": 0.43, "unenhanced_sommerfeld_coefficient_mJ_per_K2_per_mol_of_atoms": 1.0, "density_g_per_cm3": 7.37, "volume_Å3_per_atom": 16.93, "magnetic_order": "none", "formation_energy_with_spin_orbit_eV_per_atom": -0.713, "band_gap_with_spin_orbit_eV": 0.0, "states_at_fermi_level_with_spin_orbit_per_eV_per_atom": 0.42, "dimensions_of_bonding": 3, "is_polar": false, "nearest_neighbours_Å": {"Cu–Al": 2.52, "Pt–Al": 2.61, "Zr–Pt": 2.78}, "neighbours": {"Zr": "1 Pt at 2.78 Å, 4 Cu at 2.83 Å, 6 Al (2 at 2.97 and 4 at 3.15 Å) and 4 Zr at 3.42 Å", "Pt": "6 Al at 2.61 Å and 3 Zr at 2.78 Å", "Cu": "3 Al at 2.52 Å and 6 Zr at 2.83 Å", "Al": "2 Cu at 2.52 Å, 2 Pt at 2.61 Å, 2 Al at 2.85 Å and 6 Zr (2 at 2.97 and 4 at 3.15 Å)"}, "shortest_distances_of_other_pairs_Å": {"Cu–Cu": 3.81}, "lowest_mixture_of_other_formulas": [{"formula": "ZrCuAl", "space_group": "P-62m", "share_of_atoms": 0.667, "formation_energy_eV_per_atom": -0.475, "structure_is_from": "Alexandria"}, {"formula": "ZrPtAl", "space_group": "P-62c", "share_of_atoms": 0.333, "formation_energy_eV_per_atom": -1.139, "structure_is_from": "the Materials Project"}], "energy_above_that_mixture_meV_per_atom": -17}, "structure": {"cell": {"a": 6.594, "c": 4.047}, "sites": [["Zr", "3f", 0.421, 0, 0], ["Pt", "1a", 0, 0, 0], ["Cu", "2d", "1/3", "2/3", 0.5], ["Al", "3g", 0.7504, 0, 0.5]], "relaxed_in": "r²SCAN", "before_relaxation": {"source": "a calculated one from the Open Quantum Materials Database", "space_group": "P-62m", "cell": {"a": 6.675, "c": 4.002}, "sites": [["Zr", "3f", 0.4203, 0, 0], ["Pt", "1a", 0, 0, 0], ["Cu", "2d", "1/3", "2/3", 0.5], ["Al", "3g", 0.7495, 0, 0.5]]}}, "notes_on_the_results": {"notes": ["The relaxed crystal is itself among the listed phases, one from OQMD.", "No lower state came from starting with parallel or opposed spins."]}, "run_times": {"relaxation_and_ground_state": ["The learned potential PET-MAD, first guess at the structure, which DFT may not use (9 atoms): 13 s on 4 vCPUs (AMD EPYC).", "r²SCAN single point, 11 runs: from 12 s (9 atoms, 243 k-points, light settings) to 35 s (18 atoms, 135 k-points, spin-polarised, light settings) on 4 vCPUs (AMD EPYC), summing to 3.4 min.", "r²SCAN single point, 3 runs (18 atoms, spin-polarised, light settings): from 26 s (180 k-points) to 33 s (162 k-points) on 16 vCPUs (AMD EPYC), summing to 90 s.", "r²SCAN relaxation (9 atoms, 324 k-points, 5 steps): 23 s on 4 vCPUs (AMD EPYC).", "r²SCAN single point with band energies (9 atoms, 360 k-points, bands at 134 k-points): 34 s on 4 vCPUs (AMD EPYC).", "r²SCAN single point with density of states (9 atoms, 175 k-points, 1,400-point k-mesh for the density of states): 21 s on 4 vCPUs (AMD EPYC).", "r²SCAN+SOC single point with density of states (9 atoms, 175 k-points, 1,400-point k-mesh for the density of states): 22 s on 16 vCPUs (AMD EPYC).", "Together these used 49 vCPU-minutes."]}}